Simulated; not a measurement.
{"formula": "ZnIn2Te3Se", "space_group": "P1", "property": "infrared spectrum", "method": {"name": "r²SCAN+rVV10, from the harmonic vibrations at Γ and the Born charges, with the response to a field in r²SCAN", "program": "dft", "known_error": "In our tests of r²SCAN on 200 measured infrared and Raman lines of 41 crystals, half of the frequencies were within 1.6% and nine in ten within 7%, soft ones worst, but no intensity was compared with a measurement."}, "notes": ["By symmetry, the optical modes are 18A, seen in both Raman and infrared spectra.", "Only a few kinds of bond are examined in naming a mode's motion, so it may also stretch others.", "The lines are at their harmonic, transverse frequencies. Stability away from Γ wasn't calculated. Intensities are areas, averaged over directions and for a mole of the formula as it's written. A relative one has the largest as 100. Only the main shares of the kinetic energy are given.", "The values leave out spin–orbit coupling.", "The remaining notes are on the crystal's structure and ground state.", "The gap in r²SCAN+rVV10 is typically 20 to 30% too narrow, by our tests.", "With spin–orbit coupling a gap in r²SCAN+rVV10 is usually too narrow, so it needn't be nearer the real one than the gap without."], "caution": "Some of these results are doubtful; see the notes after them.", "values": {"infrared_active_lines": 18, "strongest_line_cm-1": 168, "its_intensity_km_per_mol": 184, "total_intensity_km_per_mol": 1054, "highest_polar_longitudinal_frequency_cm-1": 213, "lines": [{"frequency_cm-1": 54, "symmetry": "A", "relative_intensity": 0, "raman_active": true, "kinetic_energy": "Te 47%, In 36%"}, {"frequency_cm-1": 55, "symmetry": "A", "relative_intensity": 1, "raman_active": true, "kinetic_energy": "Te 45%, In 39%"}, {"frequency_cm-1": 64, "symmetry": "A", "relative_intensity": 2, "raman_active": true, "kinetic_energy": "Te 43%, In 30%, Zn 22%"}, {"frequency_cm-1": 69, "symmetry": "A", "relative_intensity": 0, "raman_active": true, "kinetic_energy": "Te 56%, In 24%, Zn 18%"}, {"frequency_cm-1": 73, "symmetry": "A", "relative_intensity": 1, "raman_active": true, "kinetic_energy": "Te 38%, In 24%, Zn 19%"}, {"frequency_cm-1": 85, "symmetry": "A", "relative_intensity": 17, "raman_active": true, "kinetic_energy": "Te 45%, In 40%"}, {"frequency_cm-1": 109, "symmetry": "A", "relative_intensity": 0, "raman_active": true, "kinetic_energy": "Te 63%, Se 33%"}, {"frequency_cm-1": 137, "symmetry": "A", "relative_intensity": 5, "raman_active": true, "kinetic_energy": "Te 79%"}, {"frequency_cm-1": 145, "symmetry": "A", "relative_intensity": 0, "raman_active": true, "kinetic_energy": "Te 81%"}, {"frequency_cm-1": 160, "symmetry": "A", "relative_intensity": 69, "raman_active": true, "kinetic_energy": "Te 54%, In 43%"}, {"frequency_cm-1": 161, "symmetry": "A", "relative_intensity": 66, "raman_active": true, "kinetic_energy": "Zn 65%, Te 29%"}, {"frequency_cm-1": 165, "symmetry": "A", "relative_intensity": 45, "raman_active": true, "kinetic_energy": "In 34%, Te 34%, Zn 26%"}, {"frequency_cm-1": 168, "symmetry": "A", "relative_intensity": 100, "raman_active": true, "kinetic_energy": "Te 38%, Zn 32%, In 25%"}, {"frequency_cm-1": 170, "symmetry": "A", "relative_intensity": 38, "raman_active": true, "kinetic_energy": "In 53%, Te 36%"}, {"frequency_cm-1": 175, "symmetry": "A", "relative_intensity": 27, "raman_active": true, "kinetic_energy": "In 57%, Te 41%"}, {"frequency_cm-1": 188, "symmetry": "A", "relative_intensity": 25, "raman_active": true, "kinetic_energy": "In 42%, Zn 27%, Se 23%"}, {"frequency_cm-1": 194, "symmetry": "A", "relative_intensity": 100, "raman_active": true, "kinetic_energy": "Se 61%, In 34%", "motion": "stretches In–Se"}, {"frequency_cm-1": 197, "symmetry": "A", "relative_intensity": 73, "raman_active": true, "kinetic_energy": "Se 49%, Zn 35%", "motion": "stretches Zn–Se"}]}, "structure": {"cell": {"a": 6.047, "b": 6.06, "c": 7.409, "alpha": 65.96, "beta": 65.98, "gamma": 89.43}, "sites": [["Zn", "1a", 0, 0, 0], ["In", "1a", 0.2355, 0.7572, 0.4841], ["In", "1a", 0.4818, 0.5195, 0.9975], ["Te", "1a", 0.393, 0.3567, 0.7263], ["Te", "1a", 0.6425, 0.1416, 0.2621], ["Te", "1a", 0.8585, 0.9348, 0.7283], ["Se", "1a", 0.0877, 0.6283, 0.247]], "relaxed_in": "r²SCAN+rVV10", "starting_structure": "a calculated one from the Open Quantum Materials Database"}, "ground_state": {"method": "r²SCAN+rVV10", "program": "dft", "energy_above_hull_meV_per_atom": 9, "magnetic_order": "none"}, "notes_on_the_results": {"notes": ["The second strongest line, at 194 cm⁻¹, is 100% as strong as the strongest, so a small error could make them change places.", "The Born charges, as means over directions and each element's atoms, are 2.09 for Zn, 2.77 for In, −1.78 for Te and −2.29 for Se. A line's dipole needn't follow from the mean Born charges, since their principal values run from −2.31 to −0.84 for Te and from −2.85 to −1.38 for Se."]}, "run_times": {"this_property": ["r²SCAN+rVV10 finite-difference Γ-point phonons with their ground state (7 atoms, 120 k-points): 3.6 min on 16 vCPUs (Intel Xeon).", "r²SCAN DFPT permittivity and Born charges with their ground state (7 atoms, 120 k-points, 448-point k-mesh for the density and further k-points of its own for the field's response): 2.9 min on 16 vCPUs (AMD EPYC).", "Together these used 1.7 vCPU-hours."]}}